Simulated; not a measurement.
{"step": "Ta(HCl)(NH)Cl2* → Ta(NH)Cl2* + HCl*", "face": "ε-TaN(10-11)", "about": "Part of a network of reactions for the thermal atomic layer deposition of TaN on itself. The slab was cut from the crystal at rev-vdW-DF2's lattice (a = 5.210, c = 2.913 Å), and is 9.2 Å thick, with its lowest 58% of atoms held and N outermost. In rev-vdW-DF2 it had the lowest surface energy of 12 endings with the film's own formula, of 4 low-index faces that aren't polar, each in its smallest cell. In rev-vdW-DF2's tests of this slab with Cl, CO and an adatom, a finer k-mesh than the energies' moved an energy of adsorption by up to 0.02 eV (0.7%), a wider cell (where the site was the same) by 0.006 eV (0.3%), and more held layers by 0.03 eV (1.1%), where the percentages are of those energies' mean size. Vibrations are taken on a rigid slab, so by the reduced mass the stretch of a bond to one of its N, other than H's, can be a quarter or more too low. The film is taken to be this form of the crystal, though it may grow in another, or be amorphous.", "method": "Plane-wave PAW DFT in our DFT code. rev-vdW-DF2 made the structures and vibrations, from starts that learned potentials proposed, and r²SCAN+rVV10, optB88-vdW and RPBE are single points on those structures. optB88-vdW is close kin to rev-vdW-DF2, so their agreement shows little, and RPBE has no dispersion, so it binds large fragments too weakly. A star marks what is adsorbed. Each fragment is alone in its cell on a clean face, where a film that grows is crowded and rough. Energies are electronic, with no zero-point energy unless they say so. The slab is Ta48N48, with its lowest 56 atoms held, in a cell of 1.12 nm² by 27.5 Å, with a dipole correction. Its k-mesh is 2×2 shifted for structures and 3×3 shifted for energies, which are extrapolated from a Gaussian smearing of 0.2 eV. Each energy had a search for lower electronic states. rev-vdW-DF2's also tested for a magnet, and the other methods have spin only where it found one. Wavenumbers are with the slab held still, so by the reduced mass the stretch of a bond to one of its atoms is too low, by up to about half where that atom is much the lighter. Reactants and products are each at their lowest found, and apart, from runs that aren't among those timed here. Atoms count as bonded within 1.22 times the sum of their covalent radii plus 0.1 Å, and hollows of different stacking aren't told apart.", "search": "The learned potential PET-MAD began 18 scans and 40 guesses with the bonds half made, and refined the lowest, which it also tried at 24 other places. Another learned potential climbed from 32 copies of the lowest tops. DFT tried 4 of the lowest paths, and a lower one may exist. Moves between sites and conformers are taken to be faster than the step. One calculator jumped between all these structures, which is the likely cause of any warning on its trajectory's energy.", "known_errors": ["Against 15 barriers of small molecules on Ru, Rh, Ir and NiAl, derived from measurements (three are those of functionals that match molecular beams, one of them RPBE), the mean absolute error was 0.41 eV (46% of the mean size) in rev-vdW-DF2, 0.50 (55%) in r²SCAN+rVV10, 0.35 (39%) in optB88-vdW and 0.16 (18%) in RPBE. On average rev-vdW-DF2 put the 7 from the gas 0.56 eV (77%) too low, the 5 splittings on the surface 0.29 eV (31%) too low and the 3 recombinations 0.28 eV (22%) too high. In rev-vdW-DF2, 29 differences between them of over 0.2 eV (0.87 on average) were 58% off, and 86% had the right sign. So rev-vdW-DF2 missed our pass mark (0.2 eV and 25%, with differences under 50% off and 85% right in sign). RPBE met it. Trends between faces are barely tested. No measured case had a halogen, a precursor or a large ligand, or was on Mo or a silicide.", "In all 26 whole reactions that were checked against tabulated enthalpies (of metal halides, carbonyls and RuO₄), all four methods put the way from the gaseous precursor to the film too far uphill, by a mean 1.6 to 1.9 eV a molecule (47% to 57% of the mean size). Their spread doesn't show this error, and how it's shared among the steps is unknown.", "A random 162 steps were searched again on PET-MAD alone, about three times as hard and from another seed. In rev-vdW-DF2 its top was over 0.1 eV lower (about 14% of a typical barrier) in 24, and that much higher in 11. Only 10 of the lower ones were converged saddles that lead to the products, and those were at most 0.5 eV lower.", "As a test of the program alone, VASP made r²SCAN+rVV10 single points on the same structures for 1099 steps of smaller fragments without spin. Its barriers differed from our DFT code's by a mean 0.004 eV (0.6% of their mean size), and by at most 0.03."], "outcome": "The top is a saddle that was converged on DFT's forces, with a negative curvature along its mode. DFT relaxations from its two sides gave the structures before and after it. Those could stop at 0.05 eV/Å, so either may be a shelf and no true minimum.", "top_above_the_reactants_eV": {"rev-vdW-DF2": 0.57, "r²SCAN+rVV10": 0.7, "optB88-vdW": 0.6, "RPBE": 0.73, "range": "0.16 eV, 25% of their mean size (0.13 eV without RPBE)"}, "rates": {"about": "By transition-state theory, at kT/h over the highest in free energy of the top and the two sides, with no tunnelling, diffusion or count of equivalent paths. Where two fragments meet, a constant is per site, and is to be multiplied by both coverages. The adsorbate's atoms vibrate harmonically on a rigid slab, with imaginary modes and those under 50 cm⁻¹ raised to that, which understates the entropy of what is loosely bound.", "°C": [200, 300, 400], "forward": {"rev-vdW-DF2_zero_point_change_to_the_top_eV": -0.01, "rev-vdW-DF2_prefactor_over_the_top_at_300_°C_per_s": "2.4e+12", "log10_rate_constant_per_s": {"rev-vdW-DF2": [6.4, 7.5, 8.2], "r²SCAN+rVV10": [5.1, 6.4, 7.3], "optB88-vdW": [6.1, 7.2, 8.0], "RPBE": [4.7, 6.1, 7.0], "range": [1.7, 1.4, 1.2], "range_without_RPBE": [1.3, 1.1, 0.9]}}}, "in_rev-vdW-DF2": {"apart": {"Ta(HCl)(NH)Cl2*": "Ta to 1 N and 4 Ta; Cl to 1 Ta; N to 2 Ta", "Ta(NH)Cl2*": "Ta to 1 N and 4 Ta; Cl to 1 Ta; N to 2 Ta"}, "along_the_path": {"before": {"eV_against_the_top_on_the_structures_mesh": -0.29, "parting_Ta1–Cl2_Å": 2.74, "bonded": "Ta to 2 N and 4 Ta; Cl to 1 Ta (×2); N to 2 Ta"}, "top": {"eV_against_the_top_on_the_structures_mesh": 0.0, "parting_Ta1–Cl2_Å": 3.71, "bonded": "Ta to 2 N and 4 Ta; Cl to 1 Ta (×2); N to 2 Ta"}, "after": {"eV_against_the_top_on_the_structures_mesh": -0.83, "parting_Ta1–Cl2_Å": 4.29, "bonded": "Ta to 2 N and 4 Ta; Cl to 1 Ta (×2); N to 2 Ta"}}, "at_the_top": {"bonds_to_the_slab_Å": {"Ta1–N(s)": [2.03, 2.06], "Ta1–Ta(s)": [2.67, 3.17, 3.24, 3.27], "Cl4–Ta(s)": [2.77], "Cl5–Ta(s)": [2.67], "N6–Ta(s)": [2.14, 2.38]}, "own_bonds_Å": {"Cl2–H3": 1.3, "Ta1–Cl4": 2.46, "Ta1–Cl5": 2.64, "Ta1–N6": 2.08, "N6–H7": 1.02}, "bader_charge_e": -0.51, "bader_charges_e": {"Ta1": 1.93, "Cl2": -0.32, "H3": 0.3, "Cl4": -0.66, "Cl5": -0.69, "N6": -1.43, "H7": 0.37}, "work_function_eV": {"clean": 4.28, "with_it": 4.2}, "d_band_centre_of_the_bonded_atoms_when_clean_eV": 0.92, "largest_move_of_a_slab_atom_Å": 0.29, "wavenumbers_cm-1": "43i 45 61 65 85 118 123 144 153 184 213 276 285 287 342 471 528 686 747 2671 3398", "structure_Å": "Ta1 0.00 0.00 0.98; Cl2 -2.05 -1.99 3.36; H3 -2.58 -0.86 2.99; Cl4 1.22 1.96 1.84; Cl5 -2.21 1.16 1.82; N6 1.64 -1.27 0.90; H7 2.01 -1.78 1.71; Ta(s) -1.30 -0.11 -1.36; Ta(s) 0.65 2.53 -0.82; Ta(s) 0.67 -2.70 -0.75; N(s) 0.78 0.47 -0.87; Ta(s) 2.89 -0.22 -0.48; N(s) -0.99 -1.59 0.20; Ta(s) -2.46 2.48 -0.49"}}, "notes": ["HCl* has no energy, as it relaxed to Cl* + H*."], "run_times": ["a search for a fragment's poses with the learned potential PET-MAD (103 atoms): 1,497 s on 16 vCPUs (Intel Xeon).", "a search for a step's saddles with the learned potential PET-MAD (103 atoms): 1,041 s on 16 vCPUs (Intel Xeon).", "rev-vdW-DF2 search for a saddle and its ends in our DFT code, with the learned potential PET-MAD choosing the steps, 2 runs (103 atoms): 992 to 5,206 s each on 16 vCPUs (AMD EPYC).", "rev-vdW-DF2 relaxation of a slab in our DFT code (96 atoms): 72 s on 16 vCPUs (AMD EPYC).", "rev-vdW-DF2 single point on a slab in our DFT code, with a search for lower electronic states, 3 runs (96 to 103 atoms): 88 to 1,128 s each on 16 vCPUs (AMD EPYC, Intel Xeon).", "r²SCAN+rVV10 single point on a slab in our DFT code, with a search for lower electronic states, 2 runs (96 to 103 atoms): 280 to 981 s each on 16 vCPUs (AMD EPYC, Intel Xeon).", "optB88-vdW single point on a slab in our DFT code, with a search for lower electronic states, 2 runs (96 to 103 atoms): 127 to 135 s each on 16 vCPUs (Intel Xeon).", "RPBE single point on a slab in our DFT code, with a search for lower electronic states, 2 runs (96 to 103 atoms): 75 to 103 s each on 16 vCPUs (AMD EPYC, Intel Xeon).", "searches for saddles and their ends with a learned potential, and not DFT (103 atoms): 13 s on one shared H100.", "rev-vdW-DF2 force constants of an adsorbate by finite differences in our DFT code, 2 runs (103 atoms): 1,117 to 1,323 s each on 16 vCPUs (Intel Xeon)."]}